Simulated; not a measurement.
{"formula": "YbCdGe", "space_group": "P-62m", "property": "electric field gradients and quadrupole couplings", "method": {"name": "r²SCAN", "program": "dft", "known_error": "In our tests on 74 crystals, 83 quadrupole couplings of various elements lay typically 10% from the measured ones, and within 25% four times in five, though small ones can be far off."}, "notes": ["The gradients are for atoms at rest. Vzz is the tensor's principal value of largest size. A coupling is the size of eQVzz/h, for the isotope's tabulated quadrupole moment Q (Stone, IAEA, INDC(NDS)-0833, 2021). A site's number counts its element's sites in the structure's order.", "Spin–orbit coupling is left out, which can move the gradients at and beside Yb. In our tests it moved some heavy elements' by next to nothing, and Bi's in Bi₂Se₃ by over half.", "The remaining notes are on the crystal's structure and ground state.", "r²SCAN binds trivalent Yb too weakly, by about 0.6 eV for each Yb atom beyond its usual error, and divalent YbCl₂ by 0.4, in our tests against measurement. It also puts Yb's filled 4f levels too high, which narrows the gap of a compound of divalent Yb or closes it."], "caution": "Some of these results are doubtful; see the notes after them.", "values": {"sites": {"Yb": {"Vzz_1e21_V_per_m2": null}, "Cd": {"Vzz_1e21_V_per_m2": -3.75, "asymmetry": 0.28}, "Ge1": {"Vzz_1e21_V_per_m2": 7.01, "asymmetry": 0.0, "Vzz_axis": "along c", "isotope": "73Ge", "quadrupole_coupling_size_MHz": 33.2, "highest_NQR_line_MHz": 5.54}, "Ge2": {"Vzz_1e21_V_per_m2": -11.7, "asymmetry": 0.0, "Vzz_axis": "along c", "isotope": "73Ge", "quadrupole_coupling_size_MHz": 55.5, "highest_NQR_line_MHz": 9.24}}}, "structure": {"cell": {"a": 7.264, "c": 4.382}, "sites": [["Yb", "3f", 0.4152, 0, 0], ["Cd", "3g", 0.7472, 0, 0.5], ["Ge", "1a", 0, 0, 0], ["Ge", "2d", "1/3", "2/3", 0.5]], "relaxed_in": "r²SCAN", "starting_structure": "a calculated one from the Materials Project"}, "ground_state": {"method": "r²SCAN", "program": "dft", "energy_above_hull_meV_per_atom": 0, "magnetic_order": "none"}, "notes_on_the_results": {"notes": ["In 10²¹ V/m², Vzz comes out as +9.01 (asymmetry 0.68) at Yb. That isn't given as a value, since the f shell may be partly filled, and this calculation can't be relied on for which of its orbitals are filled.", "By Löwdin's projections, Ge1's p orbital along the axis of Vzz holds 1.19 electrons, and the two across it 1.21 each on average; Ge2's p orbital along the axis of Vzz holds 1.24 electrons, and the two across it 1.11 each on average. These counts move charge from anions to cations, so they compare only between sites with like neighbours, and to about 0.03 electron. In our tests an imbalance of under 0.2 electron followed the gradient poorly.", "At Cd, a coarser mesh of k-points may change the gradient by up to a quarter, or by 0.04 × 10²¹ V/m² where it is small.", "The remaining notes are on the crystal's structure and ground state.", "Learned potentials relaxed some other structures of this formula and put them higher, and DFT didn't calculate them, so one may still be lower.", "The ground state's bands, in r²SCAN, touch or overlap only slightly, and that functional can close a real gap.", "Spin–orbit coupling takes the ground state's density of states at the Fermi level from 0.15 to 1.32 per eV per atom. So large a change may come from a sharp peak, and is then unreliable."]}, "run_times": {"this_property": ["r²SCAN single point with electric field gradients (9 atoms, 2,736 k-points): 45 s on 16 vCPUs (AMD EPYC).", "r²SCAN single point with electric field gradients (9 atoms, 1,215 k-points): 73 s on 4 vCPUs (AMD EPYC).", "r²SCAN single point (9 atoms, 539 k-points): 65 s on 4 vCPUs (AMD EPYC).", "Together these used 21 vCPU-minutes."]}}